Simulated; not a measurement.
{"step": "Rh(cod)(Cp)* + H* → Rh(cod)* + CpH*", "abbreviations": {"cod": "1,5-cyclooctadiene, C8H12", "CpH": "cyclopentadiene, C5H6", "Cp": "cyclopentadienyl, C5H5"}, "face": "Rh(111)", "about": "Part of a network of reactions for the thermal atomic layer deposition of Rh on itself. The slab was cut from the crystal at rev-vdW-DF2's lattice (a = 3.811 Å), and is 6.6 Å thick, with its lowest 50% of atoms held. In rev-vdW-DF2's tests of this slab with Cl, CO and an adatom, a finer k-mesh than the energies' moved an energy of adsorption by up to 0.01 eV (0.6%), a wider cell (where the site was the same) by 0.04 eV (2.1%), and more held layers by 0.06 eV (3.0%), where the percentages are of those energies' mean size. The clean slab has no moment in rev-vdW-DF2, but r²SCAN+rVV10 has a magnetic state that is 3 meV an atom lower, which isn't used.", "method": "Plane-wave PAW DFT in our DFT code. rev-vdW-DF2 made the structures and vibrations, from starts that learned potentials proposed, and r²SCAN+rVV10, optB88-vdW and RPBE are single points on those structures. optB88-vdW is close kin to rev-vdW-DF2, so their agreement shows little, and RPBE has no dispersion, so it binds large fragments too weakly. A star marks what is adsorbed. Each fragment is alone in its cell on a clean face, where a film that grows is crowded and rough. Energies are electronic, with no zero-point energy unless they say so. The slab is Rh100, with its lowest 50 atoms held, in a cell of 1.57 nm² by 27.5 Å, with a dipole correction. Its k-mesh is 2×2 shifted for structures and 3×3 for energies, which are extrapolated from a Gaussian smearing of 0.2 eV. Each energy had a search for lower electronic states. rev-vdW-DF2's also tested for a magnet, and the other methods have spin only where it found one. Wavenumbers are with the slab held still, so by the reduced mass the stretch of a bond to one of its atoms is too low, by up to about half where that atom is much the lighter. Reactants and products are each at their lowest found, and apart, from runs that aren't among those timed here. For a metal complex that any cycle doses, a whole silane, H2, O2, O3 and N2O, that is only among the forms in which it lands from the gas. Atoms count as bonded within 1.22 times the sum of their covalent radii plus 0.1 Å, and hollows of different stacking aren't told apart.", "search": "The learned potential PET-MAD began 64 scans, and refined the lowest, which it also tried at 24 other places. Another learned potential climbed from 32 copies of the lowest tops. DFT tried 4 of the lowest paths, and a lower one may exist. Moves between sites and conformers are taken to be faster than the step. One calculator jumped between all these structures, which is the likely cause of any warning on its trajectory's energy.", "known_errors": ["Against 15 barriers of small molecules on Ru, Rh, Ir and NiAl, derived from measurements (three are those of functionals that match molecular beams, one of them RPBE), the mean absolute error was 0.41 eV (46% of the mean size) in rev-vdW-DF2, 0.50 (55%) in r²SCAN+rVV10, 0.35 (39%) in optB88-vdW and 0.16 (18%) in RPBE. On average rev-vdW-DF2 put the 7 from the gas 0.56 eV (77%) too low, the 5 splittings on the surface 0.29 eV (31%) too low and the 3 recombinations 0.28 eV (22%) too high. In rev-vdW-DF2, 29 differences between them of over 0.2 eV (0.87 on average) were 58% off, and 86% had the right sign. So rev-vdW-DF2 missed our pass mark (0.2 eV and 25%, with differences under 50% off and 85% right in sign). RPBE met it. Trends between faces are barely tested. No measured case had a halogen, a precursor or a large ligand, or was on Mo or a silicide.", "In all 26 whole reactions that were checked against tabulated enthalpies (of metal halides, carbonyls and RuO₄), all four methods put the way from the gaseous precursor to the film too far uphill, by a mean 1.6 to 1.9 eV a molecule (47% to 57% of the mean size). Their spread doesn't show this error, and how it's shared among the steps is unknown.", "A random 162 steps were searched again on PET-MAD alone, about three times as hard and from another seed. In rev-vdW-DF2 its top was over 0.1 eV lower (about 14% of a typical barrier) in 24, and that much higher in 11. Only 10 of the lower ones were converged saddles that lead to the products, and those were at most 0.5 eV lower.", "As a test of the program alone, VASP made r²SCAN+rVV10 single points on the same structures for 1099 steps of smaller fragments without spin. Its barriers differed from our DFT code's by a mean 0.004 eV (0.6% of their mean size), and by at most 0.03."], "outcome": "On the lowest proposed path DFT couldn't converge this step's saddle, so the barrier is only an estimate, which may be too high or too low. The top is no stationary point: DFT relaxed it with its reacting coordinates held where PET-MAD's path was highest, and with springs on any other bond within the adsorbate that was about to part. Its distances from the slab were held too, as a first relaxation slid away from that point or was otherwise unsound. ", "reaction_energy_eV": {"rev-vdW-DF2": -1.42, "r²SCAN+rVV10": -1.47, "optB88-vdW": -1.56, "RPBE": -0.9, "range": "0.66 eV, 49% of their mean size (0.14 eV without RPBE)", "signs": "agree"}, "in_rev-vdW-DF2": {"apart": {"Rh(cod)(Cp)*": "C to 1 Rh (×5)", "H*": "H to 3 Rh", "Rh(cod)*": "Rh to 3 Rh", "CpH*": "C to 1 Rh (×4)"}, "at_the_top": {"bonds_to_the_slab_Å": {"C22–Rh(s)": [2.12], "C24–Rh(s)": [2.22], "C26–Rh(s)": [2.16], "C28–Rh(s)": [2.29], "C30–Rh(s)": [2.21], "H32–Rh(s)": [1.81, 1.82, 1.89]}, "own_bonds_Å": {"Rh1–C2": 2.12, "Rh1–C4": 2.09, "C2–C4": 1.42, "C4–C6": 1.51, "C6–C9": 1.55, "Rh1–C12": 2.11, "C9–C12": 1.52, "Rh1–C14": 2.09, "C12–C14": 1.42, "C14–C16": 1.51, "C2–C19": 1.52, "C16–C19": 1.54, "C22–C24": 1.48, "C24–C26": 1.44, "Rh1–C28": 2.32, "C26–C28": 1.47, "Rh1–C30": 2.28, "C22–C30": 1.48, "C28–C30": 1.47}, "bader_charge_e": -0.03, "bader_charges_e": {"Rh1": 0.41, "C2": -0.09, "C4": -0.06, "C6": 0.05, "C9": 0.05, "C12": -0.06, "C14": -0.06, "C16": 0.05, "C19": 0.05, "C22": -0.08, "C24": -0.09, "C26": -0.08, "C28": -0.18, "C30": -0.19}, "work_function_eV": {"clean": 5.42, "with_it": 3.8}, "d_band_centre_of_the_bonded_atoms_when_clean_eV": -1.77, "largest_move_of_a_slab_atom_Å": 0.19, "wavenumbers_cm-1": "68i 6 15 31 51 69 100 124 145 159 173 231 259 285 326 329 363 371 391 450 468 487 513 539 584 646 650 669 729 731 747 750 758 769 776 799 802 811 853 855 867 873 876 902 906 920 954 959 966 973 986 990 1027 1056 1064 1139 1151 1165 1186 1193 1196 1209 1213 1235 1266 1278 1283 1305 1311 1316 1339 1346 1350 1414 1424 1438 1442 1444 1465 2840 2903 2909 2951 2958 2965 2966 2985 2991 2996 2997 3017 3031 3032 3041 3065 3082"}}, "notes": ["Rh(cod)(Cp)* is taken as it lands from the gas, with no full bond from its Rh to the slab. A form with one may be much lower, and may be the one in which it lands on another face.", "Whatever has over nine atoms other than H is in a wider cell than the rest. Each energy is taken against its own cell's clean slab."], "run_times": ["a search for a fragment's poses with the learned potential PET-MAD (131 atoms): 1,422 s on 16 vCPUs (AMD EPYC).", "a search for a step's saddles with the learned potential PET-MAD (132 atoms): 8,100 s on 16 vCPUs (AMD EPYC).", "rev-vdW-DF2 search for a saddle and its ends in our DFT code, with the learned potential PET-MAD choosing the steps (132 atoms): 13,788 s on 16 vCPUs (AMD EPYC).", "rev-vdW-DF2 relaxation of a slab in our DFT code (100 atoms): 59 s on 16 vCPUs (AMD EPYC).", "rev-vdW-DF2 single point on a slab in our DFT code, with a search for lower electronic states, 3 runs (100 to 132 atoms): 39 to 1,661 s each on 16 vCPUs (AMD EPYC).", "r²SCAN+rVV10 single point on a slab in our DFT code, with a search for lower electronic states, 2 runs (100 to 132 atoms): 298 to 559 s each on 16 vCPUs (AMD EPYC).", "optB88-vdW single point on a slab in our DFT code, with a search for lower electronic states, 2 runs (100 to 132 atoms): 86 to 132 s each on 16 vCPUs (AMD EPYC).", "RPBE single point on a slab in our DFT code, with a search for lower electronic states, 2 runs (100 to 132 atoms): 68 to 158 s each on 16 vCPUs (AMD EPYC).", "searches for saddles and their ends with a learned potential, and not DFT (132 atoms): 37 s on one shared H100.", "rev-vdW-DF2 relaxation of a held top in our DFT code, with the learned potential PET-MAD choosing the steps (132 atoms): 294 s on 16 vCPUs (AMD EPYC).", "rev-vdW-DF2 force constants of an adsorbate by finite differences in our DFT code, 6 runs (132 atoms): 1,519 to 2,476 s each on 16 vCPUs (AMD EPYC, Intel Xeon)."]}